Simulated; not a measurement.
{"formula": "TiOCl", "space_group": "Pmmn", "property": "relaxed structure and ground state", "method": {"name": "r²SCAN", "program": "VASP 6.6.1", "in_general": "The crystal is relaxed with density functional theory in VASP, a plane-wave PAW code, using r²SCAN, a meta-GGA functional, with spin. DFT starts from a learned potential's guess (PET-MAD or PET-OMat) where that lies near the starting structure, and from the starting structure too where the guess goes far. A few collinear magnetic orders are tried wherever a moment survives, and the relaxation keeps the starting symmetry unless such an order lowers it. All this is at 0 K, for perfectly ordered crystals, without zero-point energy, spin–orbit coupling, a Hubbard U or long-range dispersion forces. VASP gives the energies, forces and stresses, and our own optimiser moves the atoms and the cell, with the stress corrected for the finite cutoff."}, "structure": {"origin_choice": 2, "cell": {"a": 3.377, "b": 3.768, "c": 8.305}, "sites": [["Ti", "2a", 0.25, 0.25, 0.1162], ["O", "2b", 0.25, 0.75, 0.0547], ["Cl", "2b", 0.25, 0.75, 0.6778]], "relaxed_in": "r²SCAN", "starting_structure": "a measured one from the Crystallography Open Database", "before_relaxation": {"space_group": "Pmmn", "origin_choice": 2, "cell": {"a": 3.361, "b": 3.786, "c": 8.045}, "sites": [["Ti", "2a", 0.25, 0.25, 0.1193], ["O", "2b", 0.25, 0.75, 0.0554], ["Cl", "2b", 0.25, 0.75, 0.668]]}}, "values": {"volume_Å3_per_atom": 17.61, "density_g_per_cm3": 3.12, "formation_energy_eV_per_atom": -2.636, "cohesive_energy_eV_per_atom": 5.55, "band_gap_eV": 0.37, "least_direct_gap_eV": 0.38, "magnetic_order": "antiferromagnetic", "net_spin_moment_μB_per_formula_unit": 0.0, "largest_atomic_spin_moment_μB": 0.65}, "measured": ["Measured at an unlisted temperature: a = 3.361 Å, b = 3.786 Å and c = 8.045 Å (Zhurnal Neorganicheskoi Khimii 35, 1945, 1990; COD 1534961). The relaxed volume is 3.2% larger. In the measured cell, the relaxed fractional coordinates put every atom within 0.08 Å of its measured place."], "notes_on_the_results": {"notes": ["Relaxed TiOCl: space group Pmmn, 6 atoms in the primitive cell, 17.61 Å³ per atom, 3.12 g/cm³", "Neighbours: Ti has 4 O (2 at 1.95 and 2 at 2.21 Å, the nearest two 150° apart) and 2 Cl at 2.40 Å [TiO₄Cl₂ octahedron, uneven bonds, angles 80 to 101°]. O has 4 Ti (2 at 1.95 and 2 at 2.21 Å, the nearest two 150° apart). Cl has 2 Ti at 2.40 Å (89° apart). The shortest Ti–Ti distance is 3.18 Å.", "The strongest bonds, judged by their lengths, form layers, and the shortest contact between those is Cl–Cl at 3.89 Å.", "DFT ends in this structure both from the starting structure and from a learned potential's guess.", "Formation energy: −2.636 eV per atom, from ω-Ti (space group P6/mmm, lower in r²SCAN than its usual form), O₂ molecules and Cl₂ molecules.", "Magnetism: antiferromagnetic, with no net moment. Spins are opposed in half of the Ti–Ti pairs at 3.18 Å and in all at 3.38 Å. The spins form alternating (102) layers, 2.6 Å apart. The pairs that O bridges at over 140° are Ti–O–Ti at 3.77 Å (150°), all parallel. The moments within atomic spheres, whose radii are about 0.4 of each atom's shortest bond and so grow with it, are Ti ±0.65 μB.", "This is the lowest state found from ten collinear starts. On the structure relaxed from parallel spins, rougher runs with fewer k-points give the states these energies in meV per Ti, by the share of Ti–Ti pairs that are opposed: this order (half at 3.17 Å, all at 3.46 Å, none at 3.77 Å and half at 6.78 Å), −11.8; half at 3.17 Å, all at 3.46 Å, all at 3.77 Å and half at 6.78 Å, −11.6; half at 3.17 Å, all at 3.46 Å, half at 3.77 Å and half at 6.78 Å, −11.2; 1/4 at 3.17 Å, half at 3.46 Å, half at 3.77 Å and 3/4 at 6.78 Å, −4.9; parallel, 0. With each relaxed and with the full k-points, this state lies 23 meV per Ti below parallel spins. The list leaves out further states, from −0.7 up. In the list, the state at 0 is a metal.", "Band gap (r²SCAN): 0.37 eV, indirect. The least direct gap is 0.38 eV. That is in the zone of the magnetic cell, which is twice as large as the crystal's primitive cell and folds its bands."]}, "run_times": {"this_calculation": ["VASP, r²SCAN single point, 22 runs (light settings): from 58 s (6 atoms, 144 k-points) to 43 min (12 atoms, 70 k-points, spin-polarised) on 4 vCPUs (AMD EPYC), summing to 2.5 h.", "VASP, r²SCAN single point, 4 runs (spin-polarised): from 8.4 min (24 atoms, 32 k-points, light settings) to 18 min (12 atoms, 224 k-points) on 16 vCPUs, summing to 49 min.", "The learned potential PET-OMat, finite-difference Hessian to precondition DFT's relaxation, 10 runs: from 8 s (12 atoms) to 15 s (6 atoms) on 4 vCPUs, summing to 1.9 min.", "VASP, r²SCAN relaxation, 8 runs (spin-polarised): from 4.2 min (6 atoms, 196 k-points, 4 steps) to 1.7 h (12 atoms, 108 k-points, 10 steps) on 16 vCPUs, summing to 3.7 h.", "VASP, r²SCAN relaxation (6 atoms, 80 k-points, spin-polarised, 6 steps): 9.1 min on 4 vCPUs (AMD EPYC).", "VASP, r²SCAN relaxation, 3 runs (12 atoms, spin-polarised): from 10 min (216 k-points, 3 steps) to 36 min (216 k-points, 5 steps) on 32 vCPUs (Intel Xeon), summing to 71 min.", "VASP, r²SCAN single point with band energies (12 atoms, 216 k-points, bands at 181 k-points, spin-polarised): 19 min on 16 vCPUs (Intel Xeon).", "Together these used 125 vCPU-hours."]}}